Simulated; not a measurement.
{"formula": "Be2SeS", "space_group": "I-42d", "property": "Seebeck coefficient against doping and temperature", "of": {"carriers": "electrons"}, "method": {"name": "Boltzmann equation at a constant relaxation time, on r²SCAN's bands with spin–orbit coupling", "program": "The DFT code and BoltzTraP2 26.3.1"}, "notes": ["BoltzTraP2 interpolated the bands from 253 k-points that symmetry leaves distinct, and misses further points near the edges by about 1 meV.", "Each mass is that of one parabolic band with as many electrons and the same conductivity or Seebeck coefficient.", "The values without an axis are for grains of all orientations side by side.", "While one sign of carrier conducts, the coefficient depends on how the relaxation time changes with energy, and not on its length. The second set of values has scattering in proportion to the density of states, which in doped crystals missed measurements by more, nearly always falling short, and sometimes had the wrong sign.", "The highest power factor is sought among the dopings of 10¹⁷ to 10²¹ per cm³ that give the coefficient the carriers' own sign, and leave the Fermi level within 0.5 eV of the gap.", "Doping only moves the Fermi level in the static crystal's bands, which is crude at 10²¹ per cm³. Phonon drag and polarons are left out, and whether the crystal can be so doped or so heated isn't calculated.", "The remaining notes are on the crystal's structure and ground state.", "The gap in r²SCAN is typically 20 to 30% too narrow, by our tests."], "caution": "Some of these results are doubtful; see the notes after them.", "structure": {"cell": {"a": 5.015, "c": 10.022}, "sites": [["Be", "8d", 0.268, 0.25, 0.125], ["Se", "4a", 0, 0, 0], ["S", "4b", 0, 0, 0.5]], "relaxed_in": "r²SCAN", "starting_structure": "a calculated one from the Alexandria database"}, "values": {"net_doping_per_cm3": [1e+18, 1e+19, 1e+20, 1e+21], "seebeck_coefficient_microvolt_per_K": {"300 K": [-468, -274, -106, -26], "600 K": [-559, -362, -176, -50], "900 K": [-612, -414, -223, -73]}, "seebeck_coefficient_with_scattering_by_density_of_states_microvolt_per_K": {"300 K": [-410, -222, -74, -12], "600 K": [-507, -311, -133, -24], "900 K": [-560, -363, -176, -38]}, "seebeck_coefficient_by_axis_microvolt_per_K": {"a": {"300 K": [-466, -272, -105, -26], "600 K": [-558, -361, -175, -52], "900 K": [-612, -414, -224, -77]}, "c": {"300 K": [-473, -278, -107, -25], "600 K": [-561, -364, -177, -46], "900 K": [-612, -414, -222, -66]}}, "conductivity_over_relaxation_time_1e18_per_ohm_m_s": {"300 K": [0.078, 0.77, 7.6, 66], "600 K": [0.075, 0.75, 7.4, 65], "900 K": [0.073, 0.73, 7.2, 63]}, "conductivity_over_relaxation_time_by_axis_1e18_per_ohm_m_s": {"a": {"300 K": [0.081, 0.8, 7.7, 67], "600 K": [0.077, 0.77, 7.5, 67], "900 K": [0.075, 0.74, 7.3, 65]}, "c": {"300 K": [0.071, 0.72, 7.2, 63], "600 K": [0.071, 0.71, 7.1, 61], "900 K": [0.07, 0.69, 6.9, 59]}}, "fermi_level_above_the_conduction_band_bottom_eV": {"300 K": [-0.07, -0.01, 0.09, 0.41], "600 K": [-0.2, -0.08, 0.07, 0.4], "900 K": [-0.35, -0.17, 0.03, 0.39]}, "conductivity_mass_in_electron_masses": {"300 K": [0.36, 0.36, 0.37, 0.43], "600 K": [0.37, 0.37, 0.38, 0.43], "900 K": [0.39, 0.39, 0.39, 0.45]}, "seebeck_mass_in_electron_masses": {"300 K": [0.82, 0.82, 0.83, 0.85], "600 K": [0.83, 0.83, 0.84, 0.84], "900 K": [0.84, 0.84, 0.84, 0.84]}, "highest_power_factor_over_relaxation_time_1e10_W_per_m_K2_s": {"300 K": 8.7, "600 K": 24, "900 K": 42}, "doping_at_that_power_factor_per_cm3": {"300 K": 6e+19, "600 K": 2e+20, "900 K": 3e+20}, "seebeck_coefficient_at_that_power_factor_microvolt_per_K": {"300 K": -134, "600 K": -133, "900 K": -139}, "gap_of_these_bands_eV": 3.19}, "ground_state": {"method": "r²SCAN", "program": "dft", "energy_above_hull_meV_per_atom": 10, "magnetic_order": "none"}, "notes_on_the_results": {"notes": ["The bands have a gap of 3.19 eV, against a gap of 3.27 eV without spin–orbit coupling.", "Within 0.3 eV of their bottom, the conduction bands have minima at Γ (one valley) and at the zone-boundary point k = (0, 0, 1) (one valley, shared by 2 bands, 0.01 eV higher). Here k is in the reciprocal axes of the conventional cell. Valleys with a barrier of under 15 meV between them count as one."], "on_the_method": {"known_error": "In our only tests with gaps over 1 eV in r²SCAN, on three oxides and TiCoSb, whose gaps reach 2.2 eV, it fell short of all 14 measured coefficients, typically by a third."}}, "run_times": {"this_property": ["r²SCAN+SOC single point with band energies, 3 runs (8 atoms, 75 k-points): from 10 s (bands at 38 k-points) to 18 s (bands at 119 k-points) on 16 vCPUs (AMD EPYC), summing to 43 s.", "BoltzTraP2, band interpolation and Boltzmann transport (8 atoms, 14 bands, 253 irreducible k-points): 11 s on 4 vCPUs (AMD EPYC).", "BoltzTraP2, band interpolation and search for valleys (8 atoms, 14 bands, 253 irreducible k-points): 4 s on 4 vCPUs (AMD EPYC).", "Together these used 12 vCPU-minutes."]}}